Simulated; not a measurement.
{"formula": "LaYIn2Se4", "space_group": "P2/m", "property": "phonon spectrum", "method": {"name": "harmonic phonons by finite displacements in r²SCAN+rVV10", "program": "The DFT code for the forces and phonopy 4.13 for the interpolation, with our own scripts for the force constants and sums", "known_error": "In our tests of r²SCAN on insulators without moments, the highest optical frequency at Γ, without any longitudinal shift, was typically 1.3% from the measured one (91 crystals) and the entropy at 298 K 1.2% (62), with nine in ten within about 6 and 4%, but one soft polar mode was 30% too low."}, "notes": ["The force constants are from frozen waves at 8 distinct wavevectors, on a superlattice that is at least 8 Å across.", "The LO–TO splitting is from Born charges and ε∞ found by perturbation theory with r²SCAN.", "The optical frequencies at Γ are without the shift of the longitudinal modes.", "On a superlattice under 10 Å across the displacements may be off by 5% or more, since it has few of the long waves on which they rest.", "The sums over the modes are given whether or not the crystal survives to each temperature, and leave out anharmonicity and thermal expansion.", "An instability between the calculated wavevectors could be missed, as could a weak one to a uniform strain.", "The Debye temperature is that of a Debye spectrum with the same mean frequency, and can lie far from the usual one, which rests on the sound waves.", "The dispersion's lines are in the reciprocal axes of the conventional cell, and run from Γ up to the wave that doubles the primitive cell. A point with * is interpolated, which is least sure for the lowest branches, and can make a real mode imaginary. At ζ = 0 the longitudinal modes have their shift for that direction. On a superlattice under 10 Å across, a low mode with * can be off by half or more, as one was in our test of HfVGe.", "Wavevectors q are in the reciprocal axes of the conventional cell."], "caution": "The crystal's structure or ground state is in some doubt; see the notes after the results.", "structure": {"cell": {"a": 7.338, "b": 4.226, "c": 8.017, "beta": 107.63}, "sites": [["La", "1a", 0, 0, 0], ["Y", "1e", 0.5, 0.5, 0], ["In", "1f", 0, 0.5, 0.5], ["In", "1g", 0.5, 0, 0.5], ["Se", "2m", 0.274, 0, 0.7883], ["Se", "2n", 0.2509, 0.5, 0.2168]], "relaxed_in": "r²SCAN+rVV10", "starting_structure": "a calculated one from the Alexandria database"}, "values": {"has_imaginary_modes": false, "highest_frequency_cm-1": 209, "optical_frequencies_at_gamma_cm-1": [30, 40, 42, 50, 50, 68, 72, 76, 106, 116, 120, 126, 129, 133, 137, 137, 140, 151, 157, 174, 182], "highest_longitudinal_frequency_at_gamma_cm-1": 209, "frequencies_at_zone_boundary_cm-1": {"q = (1/2, 0, 1/2)": [21, 33, 35, 38, 48, 52, 53, 56, 60, 74, 74, 82, 117, 126, 129, 134, 136, 139, 142, 147, 149, 172, 176, 186], "q = (1/2, 1/2, 1/2)": [26, 36, 40, 45, 46, 49, 66, 71, 74, 81, 108, 110, 116, 117, 128, 132, 132, 136, 138, 141, 154, 157, 172, 174], "q = (0, 1/2, 0)": [27, 34, 46, 48, 55, 60, 61, 68, 83, 92, 96, 104, 115, 121, 131, 133, 134, 137, 146, 149, 150, 162, 165, 170], "q = (0, 1/2, 1/2)": [29, 42, 46, 46, 56, 57, 69, 83, 84, 98, 101, 104, 110, 110, 116, 127, 139, 141, 144, 146, 154, 165, 170, 175], "q = (1/2, 0, 0)": [30, 36, 42, 44, 52, 58, 61, 62, 72, 76, 82, 86, 111, 115, 123, 130, 137, 140, 141, 142, 153, 169, 189, 198], "q = (1/2, 1/2, 0)": [34, 41, 43, 48, 61, 66, 70, 72, 80, 80, 94, 102, 115, 116, 117, 118, 136, 140, 143, 145, 149, 154, 184, 186], "q = (0, 0, 1/2)": [35, 36, 37, 37, 40, 46, 62, 68, 73, 76, 87, 101, 110, 113, 121, 123, 136, 139, 141, 145, 152, 160, 186, 208]}, "dispersion_cm-1": {"(ζ, 0, 0)": {"ζ = 0": [0, 0, 0, 30, 40, 45, 50, 54, 70, 72, 78, 107, 116, 120, 126, 129, 133, 137, 140, 151, 157, 172, 178, 202], "ζ = 1/8*": [12, 14, 20, 32, 40, 47, 50, 56, 70, 71, 78, 107, 115, 120, 126, 130, 134, 138, 141, 149, 152, 176, 178, 202], "ζ = 1/4*": [22, 26, 35, 39, 41, 51, 52, 61, 69, 71, 77, 105, 113, 118, 124, 130, 135, 139, 141, 146, 148, 175, 183, 200], "ζ = 3/8*": [28, 34, 40, 42, 49, 54, 58, 65, 70, 73, 76, 97, 112, 116, 123, 130, 136, 139, 141, 145, 150, 171, 188, 199], "ζ = 1/2": [30, 36, 42, 44, 52, 58, 61, 62, 72, 76, 82, 86, 111, 115, 123, 130, 137, 140, 141, 142, 153, 169, 189, 198]}, "(0, ζ, 0)": {"ζ = 0": [0, 0, 0, 30, 42, 42, 50, 56, 68, 73, 76, 106, 116, 120, 126, 129, 134, 137, 140, 151, 157, 174, 182, 199], "ζ = 1/8*": [16, 23, 31, 38, 44, 47, 53, 61, 68, 74, 83, 104, 117, 119, 123, 125, 139, 141, 142, 148, 153, 171, 177, 197], "ζ = 1/4*": [24, 31, 38, 50, 52, 57, 60, 68, 72, 84, 104, 106, 113, 116, 120, 124, 139, 139, 144, 146, 151, 162, 167, 192], "ζ = 3/8*": [26, 34, 42, 54, 55, 60, 61, 68, 74, 97, 103, 106, 112, 120, 124, 130, 137, 139, 143, 147, 150, 156, 163, 183], "ζ = 1/2": [27, 34, 46, 48, 55, 60, 61, 68, 83, 92, 96, 104, 115, 121, 131, 133, 134, 137, 146, 149, 150, 162, 165, 170]}, "(0, 0, ζ)": {"ζ = 0": [0, 0, 0, 32, 40, 42, 50, 50, 72, 75, 105, 116, 120, 120, 126, 129, 133, 137, 137, 140, 151, 157, 175, 209], "ζ = 1/8*": [11, 12, 19, 34, 40, 43, 50, 52, 72, 75, 105, 115, 116, 120, 126, 127, 133, 138, 138, 141, 153, 156, 177, 209], "ζ = 1/4*": [22, 22, 36, 38, 40, 43, 49, 57, 74, 75, 102, 108, 113, 117, 123, 124, 134, 138, 140, 142, 153, 158, 181, 208], "ζ = 3/8*": [30, 30, 38, 39, 41, 47, 54, 63, 74, 76, 94, 102, 111, 114, 122, 123, 135, 139, 141, 144, 153, 159, 185, 208], "ζ = 1/2": [35, 36, 37, 37, 40, 46, 62, 68, 73, 76, 87, 101, 110, 113, 121, 123, 136, 139, 141, 145, 152, 160, 186, 208]}}, "density_of_states": {"bin_width_cm-1": 20, "percent_of_modes": [0, 9, 17, 13, 6, 14, 13, 17, 6, 4, 0]}, "mean_frequency_cm-1": 102, "mean_frequency_by_element_cm-1": {"La": 111, "Y": 136, "In": 51, "Se": 117}, "debye_temperature_of_the_mean_frequency_K": 196, "widest_gap_cm-1": 0, "zero_point_energy_meV_per_atom": 19.0, "vibrational_free_energy_meV_per_atom": {"50 K": 17, "100 K": 9, "200 K": -21, "298 K": -63, "600 K": -238, "1000 K": -528}, "vibrational_entropy_J_per_K_mol_atoms": {"50 K": 9.1, "100 K": 21.0, "200 K": 36.5, "298 K": 46.1, "600 K": 63.3, "1000 K": 76.0}, "isochoric_heat_capacity_J_per_K_mol_atoms": {"50 K": 13.3, "100 K": 20.4, "200 K": 23.6, "298 K": 24.3, "600 K": 24.8, "1000 K": 24.9}, "isochoric_specific_heat_at_298_K_J_per_g_K": 0.252, "mean_on_site_force_constant_N_per_m": {"La": 119, "Y": 108, "In": 21, "Se": 70}, "rms_displacement_along_one_axis_at_298_K_Å": {"La": 0.103, "Y": 0.098, "In": 0.182, "Se": 0.108}, "rms_displacement_along_one_axis_at_0_K_Å": {"La": 0.038, "Y": 0.041, "In": 0.057, "Se": 0.046}, "rms_displacement_by_axis_at_298_K_Å": {"La": {"a": 0.093, "b": 0.084, "c": 0.127}, "Y": {"a": 0.091, "b": 0.09, "c": 0.11}, "In": {"a": 0.171, "b": 0.166, "c": 0.203}, "Se": {"a": 0.109, "b": 0.104, "c": 0.113}}}, "ground_state": {"method": "r²SCAN+rVV10", "program": "dft", "energy_above_hull_meV_per_atom": 87, "magnetic_order": "none"}, "notes_on_the_results": {"notes": ["The zone's boundary is listed only where a wave doubles the cell. The softest mode there has 39% of its kinetic energy on Se, 30% on La and 30% on In.", "The spectrum has no gap wider than 6 cm⁻¹.", "The remaining notes are on the crystal's structure and ground state.", "At its size, the gap in r²SCAN+rVV10 is typically 20 to 40% too narrow, by our tests, and can be under half the real one."]}, "run_times": {"this_property": ["r²SCAN+rVV10 single point, 25 runs (8 atoms, 96 k-points): 16 to 33 s each on 4 vCPUs (AMD EPYC), summing to 10 min.", "r²SCAN+rVV10 single point, 53 runs (16 atoms, 48 k-points): 11 to 42 s each on 16 vCPUs, summing to 16 min.", "r²SCAN DFPT permittivity and Born charges with their ground state (8 atoms, 100 k-points, further k-points of its own for the field's response): 42 s on 16 vCPUs (AMD EPYC).", "phonopy, phonon spectrum and thermal properties from given force constants (8 atoms): 2 s on 4 vCPUs (AMD EPYC).", "phonopy, phonon density of states from given force constants (8 atoms): 1 s on 4 vCPUs (AMD EPYC).", "phonopy, phonon dispersion from given force constants (8 atoms): 2 s on 4 vCPUs (AMD EPYC).", "Together these used 5.3 vCPU-hours."]}}